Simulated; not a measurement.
{"formula": "Hf2(CN2)N2", "space_group": "P-3m1", "property": "point defect", "of": {"defect": "Al on Hf's site"}, "method": {"name": "DD-RSH-CAM supercell at one k-point, with the atoms held where r²SCAN left them after a search in PBEsol, and corrected for its size", "program": "VASP 6.6.1, with our DFT code for the band gap and the permittivities, and pydefect 0.10.1 for the correction", "known_error": "Four deep acceptors' levels were 0.4 to 1.2 eV deeper than measured."}, "notes": ["Charges from +1 to −1 were calculated, in a supercell of 63 atoms whose images lie 10.1 Å apart. There, at one mean-value k-point, away from Γ, VASP relaxed nine defect structures with PBEsol, and then, with r²SCAN, the best at each charge that the defect held. A relaxation stops, often at its first step in the second functional, once it is predicted to gain under 4 meV more in the first or 8 meV in the second, and that gain is counted. One that runs out of steps may have up to 50 meV left. The size correction (after Kumagai and Oba) uses a static permittivity of 16.9 to 18.3 by axis.", "VASP then ran DD-RSH-CAM on three of the defect's structures and on the perfect cell, with the atoms held. Those are the states that were stable in r²SCAN or might become so, and the hybrid hasn't tested any other charge. The valence-band top is the perfect cell's highest level, moved by r²SCAN's step from its k-point to the true top, and the gap of 4.0 eV is DD-RSH-CAM's by our DFT code. These values leave out spin–orbit coupling, which hardly changes the ground state's gap. DD-RSH-CAM's share of exact exchange falls from 100% at short range to 17% at long range, which is the inverse of the crystal's electronic permittivity, and is half way between at 0.3 Å. Where a band edge is made of d levels whose shell isn't full, DD-RSH-CAM's gap can be far too wide: by 1 to 3 eV in the monoxides from MnO to NiO (Liu et al., 2020, J. Phys.: Condens. Matter 32, 015502). In our tests it is 0.7 eV too wide in TiO₂, whose shell is empty, and in LiCoO₂, whose cobalt has no moment, it is 6.5 eV where HSE06 gives 4.2.", "This Al has no valence electron left to give once the defect's charge is −1, so at +1 the further holes are on the host's atoms. Only the nearest neighbours are listed, so longer bonds may be left out.", "The remaining notes are on the crystal's structure and ground state.", "The gap in r²SCAN is typically 20 to 30% too narrow, by our tests."], "caution": "Some of these results are doubtful; see the notes after them.", "structure": {"cell": {"a": 3.515, "c": 8.04}, "sites": [["Hf", "2d", "1/3", "2/3", 0.3358], ["C", "1a", 0, 0, 0], ["N", "2c", 0, 0, 0.1524], ["N", "2d", "1/3", "2/3", 0.6057]], "relaxed_in": "r²SCAN", "starting_structure": "a calculated one, made by putting other elements into a structure from the Materials Project or the Crystallography Open Database and relaxing it with the learned potential PET-OMat"}, "values": {"host_band_gap_eV": 3.99, "stable_charges": [1, 0, -1], "transition_levels": [{"charges": "+1/0", "above_valence_band_eV": 0.46, "below_conduction_band_eV": 3.52}, {"charges": "0/-1", "above_valence_band_eV": 0.67, "below_conduction_band_eV": 3.31}]}, "ground_state": {"method": "r²SCAN", "program": "our DFT code", "energy_above_hull_meV_per_atom": 0, "magnetic_order": "none"}, "notes_on_the_results": {"notes": ["As the Fermi level rises through the gap, the defect's charge goes from +1 to 0, then −1. (+1/0) lies 0.46 eV above the valence-band top and 3.52 eV below the conduction-band bottom. (0/−1) lies 0.67 eV above the valence-band top and 3.31 eV below the conduction-band bottom.", "Counting from the valence-band top, the study from r²SCAN's energies, in HSE06's gap of 3.5 eV, has (+1/0) unsettled at 0.14 eV; (0/−1) at 0.37 eV. That puts (0/−1) 3.17 eV below HSE06's conduction-band bottom. That study's energy at a charge of 0 isn't plain r²SCAN's, whose self-interaction tends to spread a carrier. The trapped hole's energy is taken from its orbital, as calculated in the same structure without that carrier.", "At a charge of −1, it has 4 N at 1.86 to 1.90 Å, where Hf had 7 N at 2.08 to 2.51 Å (of which 3 N are now 3.19 Å away), and lies 0.5 Å off the site. At a charge of 0, with one unpaired electron and 54% of the atoms' spin on one N, it has 4 N at 1.86 to 1.90 Å, where Hf had 7 N at 2.08 to 2.51 Å (of which 3 N are now 3.13 to 3.20 Å away), and lies 0.5 Å off the site. At a charge of +1, it has 5 N at 1.89 to 2.17 Å, where Hf had 7 N at 2.08 to 2.51 Å (of which 2 N are now 2.91 Å away), and lies 0.4 Å off the site, and one N atom has moved 0.7 Å towards the defect's site, and two N have formed a bond of 1.64 Å.", "With self-interaction taken out, the study in r²SCAN traps a hole 0.37 eV from the valence-band top, at a charge of 0. Methods can differ by half an eV or more on such a carrier, even on one structure.", "The charge 0 is stable by only 0.11 eV, which is within this method's error, so it may not be stable at all."]}, "run_times": {"this_property": ["Our DFT code, r²SCAN DFPT permittivity and Born charges with their ground state (7 atoms, 144 k-points, further k-points of its own for the field's response): 27 s on 4 vCPUs (AMD EPYC).", "Our DFT code, RPA@r²SCAN dielectric matrix at one q-point with its ground state (7 atoms, 9 k-points, 772 empty bands, 150 eV screening cutoff): 9 s on 4 vCPUs (AMD EPYC).", "Our DFT code, DD-RSH-CAM single point (7 atoms, 144 k-points): 36 s on 16 vCPUs (AMD EPYC).", "Our DFT code, DD-RSH-CAM's screened stand-in single point with band energies (7 atoms, 144 k-points, bands at 1 k-point): 37 s on 16 vCPUs (AMD EPYC).", "Our DFT code, r²SCAN single point (7 atoms, 144 k-points): 6 s on 4 vCPUs (AMD EPYC).", "Our DFT code, HSE06 single point with band energies (7 atoms, 144 k-points, bands at 1 k-point): 23 s on 16 vCPUs (AMD EPYC).", "Our DFT code, r²SCAN single point with band energies (7 atoms, 243 k-points, bands at 4 k-points): 6 s on 4 vCPUs (AMD EPYC).", "Our DFT code, r²SCAN DFPT Γ-point phonons, permittivity and Born charges with their ground state (7 atoms, 144 k-points, further k-points of its own for the field's response): 16 s on 16 vCPUs (AMD EPYC).", "pydefect, finite-size charge corrections, 14 runs: 2 to 4 s each on 4 vCPUs, summing to 38 s.", "Its runs, timed or not, include those on the perfect crystal, and the semilocal search for the defect's structures."]}}